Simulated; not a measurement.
{"formula": "InNbO4", "space_group": "P2/c", "property": "relaxed structure and formation energy", "method": {"name": "r²SCAN", "program": "dft", "known_error": "On oxides and halides in our tests, it missed measured formation enthalpies by 0.07 eV per atom and volumes by 1% on average. Its competing phases and elements may have used one too. Put on one zero, their energies agreed within 0.13 meV per atom in nine of ten, but about one magnetic run in fifty ended in another state."}, "notes": ["A learned potential took the relaxation's first steps, and DFT finished it. No distortion of lower symmetry was looked for, except any that an order of spins or orbitals brings, so the crystal may be unstable against one.", "The hull is built from a list of measured and predicted phases of these elements, in the same method. Most of those were relaxed by a learned potential and then loosely by DFT, which in a few left the potential's cell as it was.", "In our tests the cohesive energies of 22 transition metals missed by 0.4 eV per atom on average, and a compound carries its elements' errors in proportion.", "A label such as O1 counts that element's sites, in the structure's order.", "The formation energy is relative to tetragonal In, bcc Nb and O₂ molecules.", "In a wide-gap oxide of Ti, V, Nb, Ta, Mo or W, the gap in r²SCAN is typically 0 to 15% below the measured edge of absorption, by our tests."], "structure": {"cell": {"a": 4.858, "b": 5.798, "c": 5.153, "beta": 91.02}, "sites": [["In", "2e", 0, 0.1811, 0.25], ["Nb", "2f", 0.5, 0.6782, 0.25], ["O", "4g", 0.2403, 0.1188, 0.5985], ["O", "4g", 0.2851, 0.3974, 0.0615]], "relaxed_in": "r²SCAN", "before_relaxation": {"source": "a measured one from the Crystallography Open Database", "space_group": "P2/c", "cell": {"a": 4.835, "b": 5.771, "c": 5.144, "beta": 91.13}, "sites": [["In", "2e", 0, 0.1825, 0.25], ["Nb", "2f", 0.5, 0.6779, 0.25], ["O", "4g", 0.24, 0.118, 0.599], ["O", "4g", 0.283, 0.398, 0.062]]}}, "values": {"formation_energy_eV_per_atom": -2.51, "energy_above_hull_meV_per_atom": 0, "cohesive_energy_eV_per_atom": 5.88, "band_gap_eV": 3.77, "gap_is_direct": false, "least_direct_gap_eV": 3.88, "density_g_per_cm3": 6.22, "volume_Å3_per_atom": 12.09, "magnetic_order": "none", "dimensions_of_bonding": 3, "is_polar": false, "nearest_neighbours_Å": {"Nb–O": 1.88, "In–O": 2.12}, "neighbours": {"In": "6 O (2 at 2.12, 2 at 2.16 and 2 at 2.24 Å) [InO₆ octahedron, angles 78 to 107°]", "Nb": "6 O (2 at 1.88, 2 at 1.98 and 2 at 2.16 Å) [NbO₆ octahedron, uneven bonds, angles 74 to 103°]", "O1": "1 Nb at 1.88 Å and 2 In at 2.16 and 2.24 Å", "O2": "2 Nb at 1.98 and 2.16 Å and 1 In at 2.12 Å"}, "shortest_distances_of_other_pairs_Å": {"Nb–Nb": 3.3, "In–In": 3.32, "In–Nb": 3.6}, "lowest_mixture_of_other_formulas": [{"formula": "Nb2O5", "space_group": "C2/c", "share_of_atoms": 0.583, "formation_energy_eV_per_atom": -2.889, "structure_is_from": "the Materials Project"}, {"formula": "In2O3", "space_group": "Ia-3", "share_of_atoms": 0.417, "formation_energy_eV_per_atom": -1.851, "structure_is_from": "the Materials Project"}], "energy_above_that_mixture_meV_per_atom": -54}, "measured": ["Measured at an unlisted temperature: a = 4.835 Å, b = 5.771 Å, c = 5.144 Å and β = 91.13° (Brixner and Chen, Materials Research Bulletin 15, 607, 1980; COD 1524100). The relaxed volume is 1.1% larger. In the measured cell, the relaxed fractional coordinates put every atom within 0.02 Å of its measured place.", "The measured bulk modulus is 179 GPa, at room temperature, by x-ray diffraction under pressure, on a powder (Garg et al., Inorganic Chemistry, 2017).", "The measured highest Raman-active phonon that isn't an LO mode is 817 cm⁻¹, at room temperature, by Raman spectroscopy, on a polycrystal (Garg et al., Inorganic Chemistry, 2017).", "Measured: volume 11.96 Å³/atom (diffraction)."], "notes_on_the_results": {"notes": ["Through its 6 O, In shares edges with 2 In, and corners with 8 Nb. Through its 6 O, Nb shares edges with 2 Nb, and corners with 8 In.", "Another structure of this formula, one built by analogy in space group C2/m, lies 45 meV per atom above the crystal.", "The relaxed crystal is itself among the listed phases, one from the Materials Project, and the Materials Project or the COD lists a sample in its space group.", "No moments survive from a start with parallel spins.", "The band gap is indirect, from a point near k = (0.31, 0, −0.26) to a point near k = (0.16, 0, 0.49). The least direct gap lies at the zone-boundary point k = (0, 0.5, 0). Here k is in the reciprocal axes of the conventional cell."]}, "run_times": {"relaxation_and_ground_state": ["r²SCAN single point, 2 runs (12 atoms): 7 s (256 k-points) and 11 s (72 k-points, spin-polarised) on 4 vCPUs (AMD EPYC 9R45).", "r²SCAN relaxation (12 atoms, 72 k-points, 7 steps): 9 s on 4 vCPUs (Intel Xeon 6975P-C).", "r²SCAN single point with band energies (12 atoms, 72 k-points, bands at 149 k-points): 5 s on 16 vCPUs (AMD EPYC).", "r²SCAN single point with band energies, 2 runs (12 atoms, 72 k-points): 7 s (bands at 20 k-points) and 8 s (bands at 60 k-points) on 4 vCPUs (Intel Xeon 6975P-C).", "Together these used 4.1 vCPU-minutes."]}}